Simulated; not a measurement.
{"formula": "Ag2MnAlTe4", "space_group": "I-4", "property": "lattice thermal conductivity", "of": {"temperature_K": 600}, "method": {"name": "the phonons' Boltzmann equation with three-phonon, four-phonon and isotope scattering but none by electrons or spins, and wave-like tunnelling between branches, on forces from r²SCAN+rVV10", "program": "The DFT code, phono3py 4.13 and FourPhonon 1.3, with our own scripts for the force constants", "known_error": "In our tests near 300 K, some in PBEsol, crystals that were too anharmonic for this method or had imaginary modes came out at 0.3 to 4 times the measured value."}, "notes": ["The crystal is taken as perfectly ordered, and any mixing of its elements on one kind of site, as in a solid solution, would usually lower the conductivity, and greatly if their masses differ widely.", "The forces are those of the ferromagnetic state that was calculated, at 0 K. Heat that the spins carry is left out, and so is their scattering of phonons. That scattering would lower the lattice's part, above all where the spins are disordered. In r²SCAN+rVV10 the crystal has no gap, or one of under 0.1 eV. Heat that electrons carry, which is most of a good metal's, is left out, and so is their scattering of phonons. In our test, InAs, InSb and black phosphorus, whose calculated gaps are under 0.1 eV, came within 13% of their measured conductivities. Cu, TiC and θ-TaN came within 15% of the lattice's part in published calculations that have that scattering, but W was 4 times as high. Al was about 2 to 3.5 times as high as published even without it. TiN, HfN, TaC and NbC, which were checked for their high values, were 4 to 9 times as high as published lattice parts.", "An element's sites are numbered in the order in which the structure lists them.", "The supercells' electrons are smeared by 0.2 eV, which weakens any anomaly that comes from the Fermi surface.", "Wavevectors q are in the reciprocal axes of the conventional cell.", "The values leave out spin–orbit coupling.", "The remaining notes are on the crystal's structure and ground state.", "r²SCAN+rVV10 can give a metal moments that are too large, or that the real one lacks, and can choose the wrong order."], "caution": "Some of these results are doubtful; see the notes after them.", "structure": {"cell": {"a": 6.258, "c": 12.381}, "sites": [["Ag", "2a", 0, 0, 0], ["Ag", "2c", 0, 0.5, 0.25], ["Mn", "2b", 0, 0, 0.5], ["Al", "2d", 0, 0.5, 0.75], ["Te", "8g", 0.2346, 0.2539, 0.6265]], "relaxed_in": "r²SCAN+rVV10", "starting_structure": "a calculated one from the Alexandria database"}, "values": {"conductivity_W_per_m_K": null}, "ground_state": {"method": "r²SCAN+rVV10", "program": "dft", "energy_above_hull_meV_per_atom": 51, "magnetic_order": "ferromagnetic"}, "notes_on_the_results": {"notes": ["The conductivity isn't settled, since in displacements as large as thermal motion's at 600 K the cubic forces are 35.9% of the harmonic ones, and we trust force constants of the lattice at rest only up to 30%. The fitted force constants give no imaginary phonon.", "Its phonons' widths are on average 8.4% of their frequencies, where we trust this perturbation theory only up to 8%. Without four-phonon scattering, whose calculated rates are unsure once they are so high, the mean width would be 3.1%. The solution itself came to 0.72 W/(m K), as a mean over directions. That and the figures below may be far off, and count as no values. In our tests, crystals that were too anharmonic mostly came out at 0.4 to 0.9 times their measured conductivities, but CuI at 4 times. The force constants were fitted to the forces in 178 randomly displaced supercells, without the long-range forces of Born charges, which need a gap.", "By direction, the solution came to 0.71 W/(m K) in the plane of a and b, and 0.76 along c.", "The heat capacity is 1.35 MJ/(m³ K). In displacements as large as classical thermal motion's, the cubic forces are 36% of the harmonic ones. The strongest bonds set that figure, which says little of a loosely held atom. Over all the modes, most of which carry little heat, the phonons' widths are on average 8.4% of their frequencies, and would be 3.1% without four-phonon scattering. Four-phonon collisions make 42% of the scattering of those that carry the heat.", "Half of the heat is carried by phonons below 19 cm⁻¹, and nine tenths below 72, in a spectrum that reaches 301 and whose widest gap runs from 208 to 293. Half is carried by free paths of over 26 nm, in modes that hold 0.59% of the heat capacity. Half is carried by phonons that are faster than 1.4 km/s, and half by those that live longer than 14 ps. These medians follow whichever modes still carry the heat, so more scattering can raise them.", "By frequency, in steps of 10 cm⁻¹ from zero, the shares of the heat are 15, 38, 20, 6, 5, 3, 2, 4 and 3%, with 4% above 90. By branch, counted from the lowest at each wavevector, the first 6 carry 31, 27, 17, 1, 6 and 2%, and the other 18 together 16%.", "These are the 8 modes with the largest shares of the heat on this mesh of 1,210 wavevectors, each with its number of equivalent wavevectors, its frequency, speed and lifetime, and their joint share: branch 3 at q = (1/11, 0, 0), ×4, 15 cm⁻¹, 3.1 km/s, 32 ps, 5.0%; branch 3 at q = (0, 0, 1/5), ×2, 17 cm⁻¹, 3.1 km/s, 53 ps, 4.7%; branch 2 at q = (1/11, 0, 0), ×4, 8 cm⁻¹, 1.6 km/s, 110 ps, 4.4%; branch 2 at q = (1/11, 0, 1/5), ×8, 11 cm⁻¹, 1.5 km/s, 46 ps, 3.2%; branch 1 at q = (1/11, 0, 1/5), ×8, 8 cm⁻¹, 1.1 km/s, 92 ps, 3.1%; branch 1 at q = (1/11, 0, 0), ×4, 7 cm⁻¹, 1.5 km/s, 76 ps, 2.8%; branch 3 at q = (1/11, 0, 1/5), ×8, 24 cm⁻¹, 3.1 km/s, 9.4 ps, 2.7%; branch 1 at q = (1/11, 1/11, 1/5), ×8, 11 cm⁻¹, 1.2 km/s, 52 ps, 2.0%. The modes nearest Γ also stand for the longer waves that the mesh misses, so their shares, and those of the lowest frequencies, depend on the mesh. The four-phonon rates are sampled at random, so the lifetime and share of a mode that is scattered mostly that way can be far off.", "It would be 80% higher without four-phonon scattering, the same with one isotope of each element, and 1% lower by relaxation times, which treat every collision as resisting the flow. Tunnelling between modes gives 15% of it, or 0.11 W/(m K), which is left out of the shares of the heat above. Our own correction for the longest sound waves, which phono3py's mesh samples poorly, gives 12% of the conductivity. In grains of 100 nm, whose walls scatter every phonon, it is 0.56 W/(m K), or 78% as much. That includes 0.11 W/(m K) of tunnelling, which was calculated again with the walls' scattering added to the modes' widths. Of the heat in those grains, tunnelling aside, half is carried below 24 cm⁻¹ and nine tenths below 78, and the lowest three branches carry 66%. Tunnelling isn't calculated again for the mean values without four-phonon scattering and with one isotope of each element, but is held at 0.11 W/(m K).", "By the fitted force constants, the lowest optical mode at Γ is 33 cm⁻¹, moving the atoms mostly perpendicular to c, with 50% of its kinetic energy on Ag (28% on Ag2 and 22% on Ag1) and 46% on Te; and the lowest mode of the waves that double the cell, at q = (1/2, 0, 1/2), is 27 cm⁻¹, with 58% of its kinetic energy on Te and 33% on Ag (26% on Ag1). Under 40 cm⁻¹ the fit can be off by tens of cm⁻¹, and can hide a weak instability. A mode can be low because its atoms are heavy, so these shares needn't show which atom is held most loosely.", "At 600 K its phonons are strongly damped. Heat then also shifts their frequencies, which is left out, and can change the value by a third or more.", "A separate calculation of its harmonic spectrum, by frozen waves, found no imaginary mode at its own wavevectors.", "The remaining notes are on the crystal's structure and ground state.", "The Mn ions lie on a symmetry axis and, by a rough count from the net moment, may have their d level partly filled. Uniform strains that split it led to no clearly lower state, but no run started from a Jahn–Teller distortion that alternates from ion to ion. So r²SCAN+rVV10 could have missed a gap that needs such a distortion, or an order of the orbitals or charges."]}, "run_times": {"this_property": ["Drawing of randomly displaced supercells: 2 s on 4 vCPUs (AMD EPYC).", "r²SCAN+rVV10 single point, 182 runs (spin-polarised): from 26 s (32 atoms, 16 k-points) to 1.8 min (40 atoms, 60 k-points) on 16 vCPUs (AMD EPYC), summing to 2.5 h.", "phono3py and FourPhonon, phonon Boltzmann transport with three-phonon scattering and randomly sampled four-phonon processes, after a fit of force constants to given forces (8 atoms, 1,210 three-phonon q-points): 3.5 min on 16 vCPUs (AMD EPYC).", "Together these used 41 vCPU-hours."]}}